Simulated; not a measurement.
{"formula": "Rb3InV2O8", "space_group": "P-3m1", "property": "orbital make-up of the electronic states", "method": {"name": "r²SCAN, with Löwdin's projections of the states", "program": "our DFT code", "known_error": "In our tests on 61 crystals, our DFT code and VASP agreed within 0.05 eV on a centre and 1 point on a share nine times in ten, but another choice of orbitals often changes a share by 10 to 60% of itself, and typically moves a centre by 0.1 eV, or by 0.3 for an early metal's d and 0.7 for a metal's p."}, "notes": ["Our DFT code projects the states on free atoms' orbitals, made orthogonal by Löwdin's method, and our own script averages over energy, so counts and shares are approximate.", "A shell's centre is the mean energy of the middle 80% of its filled states, over all its element's atoms, and its marks are the means around their 10% and 90% points. Its count includes its share of the bonds, so a formally empty shell has one too.", "What a shell has below the lowest energy that is counted, as in the 2s bands of N, O and F, is left out, so its count can be short.", "Energies are from the valence-band top, and states are counted down to −12 eV, or −17 for Rb 4p and In 5s. A shell may have gaps between its marks, so its centre is a mean and needn't be a level. Weight in a distant band can pull a mark far out, and the centre too.", "The shares of the highest filled and the lowest empty state are means over any states that are degenerate with them. Those within 0.3 eV can differ, since a flatter band nearby can outweigh that state.", "The rest of the states lies in shells that aren't named, such as most elements' outer s, or in no orbital, as between the atoms. Most metals' empty p shells aren't projected on, so their neighbours' counts and shares take in part of that weight.", "These states are calculated without spin–orbit coupling, which would split In 5p and Rb 4p.", "The remaining notes are on the crystal's structure and ground state.", "In a chromate or an alkali metal's vanadate, the gap in r²SCAN can be too wide, as four were by 15 to 23% in our tests."], "values": {"filled_shells": {"Rb 4p": {"electrons_per_atom": 6.0, "centre_eV": -8.6, "lower_mark_eV": -8.8, "upper_mark_eV": -8.4}, "In 5s": {"electrons_per_atom": 0.5, "centre_eV": -5.13, "lower_mark_eV": -5.2, "upper_mark_eV": -4.6}, "In 5p": {"electrons_per_atom": 0.7, "centre_eV": -3.45, "lower_mark_eV": -5.2, "upper_mark_eV": -1.8}, "V 3d": {"electrons_per_atom": 3.0, "centre_eV": -2.71, "lower_mark_eV": -3.8, "upper_mark_eV": -2.1}, "O 2p": {"electrons_per_atom": 4.9, "centre_eV": -1.67, "lower_mark_eV": -3.6, "upper_mark_eV": -0.3}}, "shares_within_0.3_eV_of_the_valence_band_top_percent": {"O 2p": 98, "the rest": 1}, "shares_within_0.3_eV_of_the_conduction_band_bottom_percent": {"V 3d": 65, "O 2p": 22, "In 5s": 5, "In 5p": 1, "the rest": 8}, "shares_of_the_highest_filled_state_percent": {"O 2p": 99, "the rest": 1}, "shares_of_the_lowest_empty_state_percent": {"V 3d": 63, "O 2p": 17, "In 5s": 11, "the rest": 9}}, "structure": {"cell": {"a": 5.881, "c": 7.79}, "sites": [["Rb", "1a", 0, 0, 0], ["Rb", "2d", "1/3", "2/3", 0.2986], ["In", "1b", 0, 0, 0.5], ["V", "2d", "1/3", "2/3", 0.7353], ["O", "2d", "1/3", "2/3", 0.9468], ["O", "6i", 0.1725, 0.8275, 0.6622]], "relaxed_in": "r²SCAN", "starting_structure": "a calculated one, made by putting other elements into a structure from the Materials Project or the Crystallography Open Database and relaxing it with the learned potential PET-OMat"}, "ground_state": {"method": "r²SCAN", "program": "our DFT code", "energy_above_hull_meV_per_atom": 0, "magnetic_order": "none"}, "notes_on_the_results": {"notes": ["The highest energy at which Rb 4p holds most of the states is −8.37 eV, and the next band begins 3.15 eV above that."]}, "run_times": {"this_property": ["Our DFT code, r²SCAN single point with density of states (14 atoms, 100 k-points, 847-point k-mesh for the density of states): 9 s on 16 vCPUs (AMD EPYC)."]}}